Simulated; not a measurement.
{"formula": "Ti3C2N", "space_group": "Immm", "property": "phonon spectrum", "method": {"name": "harmonic phonons by finite displacements in r²SCAN", "program": "The DFT code for the forces and phonopy 4.13 for the dynamical matrices, with our own scripts for the force constants, their interpolation and the sums", "known_error": "In our tests on crystals that r²SCAN makes metals without moments, the entropy at 298 K was typically 2% from the measured one and at worst 13% too low (13 crystals), the highest optical frequency at Γ, without any longitudinal shift, typically 4% and at worst 14% (14), and the zone's boundary wasn't tested. Those tests had phonopy's usual interpolation, and not this one, which hasn't been tested against measurement. It's least sure for the softest sound waves, which it can make too stiff or too soft, and so for the displacements, above all in layers, chains or molecules."}, "notes": ["The force constants are from frozen waves at 12 distinct wavevectors, on a superlattice that is at least 10 Å across.", "The electrons are smeared by 0.15 eV, which weakens any anomaly that comes from the Fermi surface.", "The sums over the modes are given whether or not the crystal survives to each temperature, and leave out anharmonicity, thermal expansion and the electrons' part.", "The k-points can move a metal's low modes far: in our tests a denser mesh raised one by half in one metal, and made a large imaginary one real in another.", "An instability that the Fermi surface causes between the calculated wavevectors could be missed, as could a weak one to a uniform strain.", "The Debye temperature is that of a Debye spectrum with the same mean frequency, and can lie far from the usual one, which rests on the sound waves.", "Wavevectors q are in the reciprocal axes of the conventional cell."], "structure": {"cell": {"a": 3.035, "b": 4.291, "c": 9.117}, "sites": [["Ti", "2a", 0, 0, 0], ["Ti", "4i", 0, 0, 0.3326], ["C", "4j", 0.5, 0, 0.1672], ["N", "2d", 0.5, 0, 0.5]], "relaxed_in": "r²SCAN", "starting_structure": "a calculated one from the Alexandria database"}, "values": {"has_imaginary_modes": false, "highest_frequency_cm-1": 734, "optical_frequencies_at_gamma_cm-1": [251, 256, 309, 323, 368, 374, 483, 502, 524, 578, 598, 600, 611, 637, 685], "frequencies_at_zone_boundary_cm-1": {"q = (0, 0, 1)": [148, 184, 208, 209, 288, 296, 296, 318, 338, 471, 495, 535, 567, 570, 572, 597, 622, 635], "q = (0, 1/2, 1/2)": [190, 217, 217, 226, 242, 248, 321, 336, 454, 478, 510, 542, 564, 574, 591, 634, 678, 734], "q = (1/2, 1/2, 0)": [224, 239, 275, 284, 302, 307, 378, 378, 455, 529, 534, 547, 601, 603, 607, 642, 690, 734], "q = (1/2, 0, 1/2)": [236, 251, 272, 286, 296, 297, 343, 361, 370, 474, 528, 534, 578, 581, 587, 613, 642, 681]}, "dispersion_cm-1": {"(ζ, 0, 0)": {"ζ = 0": [0, 0, 0, 251, 256, 309, 323, 368, 374, 483, 502, 524, 578, 598, 600, 611, 637, 685], "ζ = 1/4*": [139, 150, 243, 304, 305, 307, 320, 343, 343, 480, 520, 530, 582, 601, 604, 607, 629, 647], "ζ = 1/2": [216, 271, 287, 288, 291, 295, 338, 348, 384, 474, 529, 531, 580, 582, 590, 609, 638, 686], "ζ = 3/4*": [226, 233, 235, 237, 278, 315, 315, 334, 335, 464, 502, 513, 556, 567, 609, 617, 644, 664], "ζ = 1": [148, 184, 208, 209, 288, 296, 296, 318, 338, 471, 495, 535, 567, 570, 572, 597, 622, 635]}, "(0, ζ, 0)": {"ζ = 0": [0, 0, 0, 251, 256, 309, 323, 368, 374, 483, 502, 524, 578, 598, 600, 611, 637, 685], "ζ = 1/4*": [112, 118, 180, 251, 254, 260, 288, 402, 402, 493, 512, 520, 574, 593, 595, 611, 678, 699], "ζ = 1/2": [198, 215, 215, 222, 242, 242, 285, 407, 409, 481, 516, 538, 573, 582, 583, 631, 698, 712], "ζ = 3/4*": [176, 187, 209, 216, 275, 278, 328, 353, 363, 488, 501, 522, 572, 572, 574, 629, 647, 677], "ζ = 1": [148, 184, 208, 209, 288, 296, 296, 318, 338, 471, 495, 535, 567, 570, 572, 597, 622, 635]}, "(0, 0, ζ)": {"ζ = 0": [0, 0, 0, 251, 256, 309, 323, 368, 374, 483, 502, 524, 578, 598, 600, 611, 637, 685], "ζ = 1/4*": [58, 59, 95, 234, 273, 297, 329, 340, 390, 482, 501, 533, 575, 594, 601, 617, 618, 690], "ζ = 1/2": [106, 115, 178, 215, 275, 287, 314, 334, 385, 479, 498, 541, 570, 585, 595, 599, 622, 684], "ζ = 3/4*": [137, 165, 195, 244, 245, 294, 302, 337, 353, 474, 495, 537, 566, 574, 584, 590, 623, 658], "ζ = 1": [148, 184, 208, 209, 288, 296, 296, 318, 338, 471, 495, 535, 567, 570, 572, 597, 622, 635]}}, "density_of_states": {"bin_width_cm-1": 40, "percent_of_modes": [0, 0, 1, 2, 4, 7, 12, 10, 6, 6, 2, 1, 9, 7, 14, 8, 7, 4, 0]}, "mean_frequency_cm-1": 435, "mean_frequency_by_element_cm-1": {"Ti": 292, "C": 607, "N": 519}, "debye_temperature_of_the_mean_frequency_K": 834, "widest_gap_cm-1": 10, "branch_groups": [{"branches": 9, "range_cm-1": [0, 455], "kinetic_energy_percent": {"Ti": 97}}, {"branches": 3, "range_cm-1": [464, 547], "kinetic_energy_percent": {"N": 86, "C": 10}}, {"branches": 6, "range_cm-1": [557, 734], "kinetic_energy_percent": {"C": 92}}], "zero_point_energy_meV_per_atom": 80.9, "vibrational_free_energy_meV_per_atom": {"50 K": 81, "100 K": 80, "200 K": 76, "298 K": 66, "600 K": 1, "1000 K": -139}, "vibrational_entropy_J_per_K_mol_atoms": {"50 K": 0.2, "100 K": 1.6, "200 K": 7.1, "298 K": 13.1, "600 K": 27.3, "1000 K": 39.2}, "isochoric_heat_capacity_J_per_K_mol_atoms": {"50 K": 0.6, "100 K": 4.2, "200 K": 12.3, "298 K": 17.3, "600 K": 22.6, "1000 K": 24.0}, "isochoric_specific_heat_at_298_K_J_per_g_K": 0.572, "mean_on_site_force_constant_N_per_m": {"Ti": 259, "C": 265, "N": 226}, "rms_displacement_along_one_axis_at_298_K_Å": {"Ti": 0.052, "C": 0.056, "N": 0.057}, "rms_displacement_along_one_axis_at_0_K_Å": {"Ti": 0.036, "C": 0.049, "N": 0.049}, "rms_displacement_by_axis_at_298_K_Å": {"Ti": {"a": 0.052, "b": 0.052, "c": 0.051}, "C": {"a": 0.056, "b": 0.055, "c": 0.056}, "N": {"a": 0.057, "b": 0.057, "c": 0.056}}}, "ground_state": {"method": "r²SCAN", "program": "dft", "energy_above_hull_meV_per_atom": 0, "magnetic_order": "none"}, "notes_on_the_results": {"notes": ["For the interpolation, each force constant is shared among its pair's periodic images, with weights that fall as the seventh power of their distance, and the shares are then adjusted to meet Born and Huang's conditions of rotational invariance and zero stress. That leaves the modes at the superlattice's own wavevectors as they were calculated.", "The zone's boundary is listed only where a wave doubles the cell. The softest mode there has 95% of its kinetic energy on Ti, and moves the atoms mostly along a. Ti moves furthest.", "The dispersion's lines are in the reciprocal axes of the conventional cell, and run from Γ up to the wave that doubles the primitive cell. A point with * is interpolated, which is least sure for the lowest branches, and can make a real mode imaginary, or an imaginary one real."]}, "run_times": {"this_property": ["r²SCAN single point (6 atoms, 1,536 k-points): 10 s on 4 vCPUs (AMD EPYC).", "r²SCAN single point, 63 runs: from 15 s (6 atoms, 1,536 k-points) to 2.8 min (24 atoms, 384 k-points) on 16 vCPUs, summing to 72 min.", "phonopy, phonon spectrum and thermal properties from given force constants (6 atoms): 2 s on 4 vCPUs (AMD EPYC).", "phonopy, phonon spectrum and thermal properties from given force constants (6 atoms): 4 s on 1 vCPU (Intel Xeon).", "phonopy, phonon density of states from given force constants (6 atoms): 1 s on 1 vCPU (Intel Xeon).", "phonopy, phonon dispersion from given force constants (6 atoms): 1 s on 1 vCPU (Intel Xeon).", "Together these used 19 vCPU-hours."]}}